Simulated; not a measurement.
{"conductor": "Cu (fcc)", "boundary": "Σ13 (510)[001] symmetric tilt boundary", "disorientation_deg": 22.6, "guest": "Ag", "series": ["The resistance that guests add to the Σ13 (510)[001] symmetric tilt boundary of Cu (fcc)", "The resistance that Ag adds to conductors' grain boundaries"], "method": "Landauer transmission at zero bias between two semi-infinite perfect crystals, from plane-wave PAW DFT in our DFT code, in r²SCAN, PBEsol and LAK (the meta-GGA of Lebeda, Aschebrock and Kümmel), all on one structure. The junction's potential comes from a slab of 138 atoms, with about 15 Å or more of each crystal, k-points that span 38 Å or more, a Gaussian smearing of 0.1 eV and no search for lower electronic states. Each crystal's potential comes from a bulk run of its own. The plane waves fade out smoothly around 450 eV in r²SCAN, 360 eV in PBEsol and 570 eV in LAK. The conductance per area, G, is averaged over the electrons' energies at 300 K, with the atoms at rest, and is summed over 2,034 inequivalent k-points in r²SCAN, which the program refined. With G₁ and G₂ the perfect crystals' ballistic conductances, the specific resistance is 1/G − (1/G₁ + 1/G₂)/2, a formula that takes the arriving electrons' directions to be randomised. 1 fΩ m² is 10⁻¹⁵ Ω m². Those sizes and methods are of the cell with 3.07 guests per nm². The clean boundary has the same cutoffs, in its own repeat.", "structure_found_by": "The clean boundary is flat, ordered and at 0 K. 1,031 trials on interatomic potentials, ranked by the learned potential PET-MAD, proposed its forms. r²SCAN relaxed the best in a periodic bicrystal, whose boundaries are about 12 Å apart, and this is the lowest that ended soundly, or the simplest that ties with it. It was then set between two perfect crystals at r²SCAN's lattice, which were held at the offset of that bicrystal's grains, and r²SCAN relaxed the 18 Å between them again, in a slab with about 7 Å or more of each. At 1.02 guests per nm², a learned potential proposed the guest's sites, r²SCAN relaxed 7 of them, and the lowest sound one was taken. Each denser cell starts from that site in a smaller repeat, with no new search, so it needn't be the lowest form at its coverage, and whether it would form wasn't calculated. Every cell was relaxed as a bicrystal with guests at one of its two boundaries, whose grains could part and slide, and then between perfect crystals as the clean one was. The guests are an ordered array, and not a random one. The dilute guest had no moment over 0.1 μB, so no cell has spin.", "tests": "On 15 ordered grain boundaries in 11 conductors, 25 Å of each crystal in the slab changed the resistance by at most 0.5%. Relaxing a region about 10 Å thicker around each of those boundaries changed its resistance by at most 2%. As a second code, SIESTA with TBtrans repeated 200 of our smaller ordered boundaries in PBEsol, on the same structures and by the same formula. Of those, 95 had a guest, and 183 were drawn at random. It gave no result on 2 more. Our DFT code's whole resistance differed from SIESTA's by a median 1.3%, and by at most 20%. In seven null tests, in which the guest was the host's own atom in a shaken supercell, the resistance came within 1.5% of the clean boundary's, and our margin for a real change is twice that. Without the refined run, what the guests add in the main method moved by a median 0.2% of the clean boundary's resistance, and by at most 3%, in 51 cells of 19 cases. A null test at copper's coherent twin was then 3.6% off, so without that run the margin is 7% at a boundary that reflects under a tenth.", "lab_check": "We found no usable measurement of what a known amount of an impurity adds to a boundary's resistance. On elemental metals' clean boundaries this method missed its lab check, as in earlier studies, since real polycrystals resisted up to several times as much.", "the_dilute_site": {"about": "In r²SCAN, PBEsol and RPBE, on r²SCAN's structures, scaled to each method's lattice, at a fixed length and at 0 K. A negative energy favours the boundary over the guest's lowest site in the bulk. In 20 tests, twice the area moved such an energy by about 0.04 eV on average (3 to 6% of the mean size), and by 0.2 eV at most. The lab check above isn't of these energies.", "sort": "in place of Cu", "distance_from_the_boundary's_plane_A": 0.0, "segregation_energy_eV": {"r²SCAN": -0.89, "PBEsol": -0.86, "RPBE": -0.75}}, "by_coverage": [{"guests_per_nm2": 1.02, "guests'_spacing_along_their_rows_and_between_those_A": [9.1, 10.8], "doubts": ["Some of these results are doubtful; see the notes after them."], "results": {"r²SCAN": {"specific_resistance_fOhm_m2": 0.12, "conductance_per_fOhm_m2": 0.994, "perfect_crystal's_ballistic_conductance_per_fOhm_m2": 1.13, "percent_of_channels_reflected": 12.0, "program's_estimate_of_the_k_sum's_error_in_the_conductance_percent": 0.3}, "PBEsol": {"specific_resistance_fOhm_m2": 0.119, "conductance_per_fOhm_m2": 0.9976, "perfect_crystal's_ballistic_conductance_per_fOhm_m2": 1.13, "percent_of_channels_reflected": 11.9, "program's_estimate_of_the_k_sum's_error_in_the_conductance_percent": 0.2}, "LAK": {"specific_resistance_fOhm_m2": 0.124, "conductance_per_fOhm_m2": 0.9877, "perfect_crystal's_ballistic_conductance_per_fOhm_m2": 1.13, "percent_of_channels_reflected": 12.3, "program's_estimate_of_the_k_sum's_error_in_the_conductance_percent": 0.2}}, "clean_boundary's_specific_resistance_fOhm_m2": {"r²SCAN": 0.112, "PBEsol": 0.111, "LAK": 0.115}, "added_resistance_fOhm_m2": {"r²SCAN": 0.008, "PBEsol": 0.008, "LAK": 0.009}, "added_as_percent_of_the_clean": {"r²SCAN": 7, "PBEsol": 7, "LAK": 8}, "agreement": "All 3 methods with a value have it raise the resistance, by 7% to 8%.", "in_r²SCAN": {"guest's_neighbours_within_1.25_times_its_shortest_bonds_A": {"Cu": [2.66, 2.66, 2.7, 2.7, 2.7, 2.7, 2.88, 2.88, 2.95, 2.95, 2.95, 2.95, 3.01, 3.01]}, "widening_over_the_clean_boundary_A": 0.03, "grains'_slide_from_the_start_A": 0.0, "largest_change_in_a_distance_under_3.5_A_from_the_start_A": 0.02, "guest's_Bader_charge_e": -0.02}, "notes_on_the_results": {"doubts": ["In r²SCAN and PBEsol and LAK this cell or the clean one lacks the second, refined self-consistent run, so their difference is less sure."]}}, {"guests_per_nm2": 3.07, "guests'_spacing_along_their_rows_and_between_those_A": [3.6, 9.1], "doubts": ["Some of these results are doubtful; see the notes after them."], "results": {"r²SCAN": {"specific_resistance_fOhm_m2": 0.136, "conductance_per_fOhm_m2": 0.9787, "perfect_crystal's_ballistic_conductance_per_fOhm_m2": 1.13, "percent_of_channels_reflected": 13.3, "program's_estimate_of_the_k_sum's_error_in_the_conductance_percent": 0.2}, "PBEsol": {"specific_resistance_fOhm_m2": 0.135, "conductance_per_fOhm_m2": 0.9826, "perfect_crystal's_ballistic_conductance_per_fOhm_m2": 1.13, "percent_of_channels_reflected": 13.3, "program's_estimate_of_the_k_sum's_error_in_the_conductance_percent": 0.2}, "LAK": {"specific_resistance_fOhm_m2": 0.141, "conductance_per_fOhm_m2": 0.9718, "perfect_crystal's_ballistic_conductance_per_fOhm_m2": 1.13, "percent_of_channels_reflected": 13.7, "program's_estimate_of_the_k_sum's_error_in_the_conductance_percent": 0.2}}, "clean_boundary's_specific_resistance_fOhm_m2": {"r²SCAN": 0.112, "PBEsol": 0.111, "LAK": 0.115}, "added_resistance_fOhm_m2": {"r²SCAN": 0.024, "PBEsol": 0.023, "LAK": 0.026}, "added_as_percent_of_the_clean": {"r²SCAN": 22, "PBEsol": 21, "LAK": 22}, "agreement": "All 3 methods with a value have it raise the resistance, by 21% to 22%.", "in_r²SCAN": {"guest's_neighbours_within_1.25_times_its_shortest_bonds_A": {"Cu": [2.65, 2.65, 2.7, 2.7, 2.7, 2.7, 2.89, 2.89, 2.95, 2.95, 2.96, 2.96, 3.07, 3.07]}, "widening_over_the_clean_boundary_A": 0.09, "grains'_slide_from_the_start_A": 0.01, "largest_change_in_a_distance_under_3.5_A_from_the_start_A": 0.1, "guest's_Bader_charge_e": -0.03}, "notes_on_the_results": {"doubts": ["In r²SCAN and PBEsol and LAK this cell or the clean one lacks the second, refined self-consistent run, so their difference is less sure."]}}], "the_boundary": {"about": "In r²SCAN, for the clean boundary in the periodic bicrystal. A bond joins atoms within 3.05 Å. An atom is disturbed if its neighbours lie, as a root mean square, over a tenth of the shortest bond from their places in either grain.", "lattice_constants_A": [3.576, 3.576, 3.576], "energy_J_m2": 0.942, "excess_volume_A3_per_A2": 0.22, "repeat's_area_A2": 32.6, "the_boundary's_plane_is": "a mirror", "disturbed_atoms_per_nm2": 30.7, "net_bonds_missing_per_nm2": 6.1, "shortest_distances_A": {"bicrystal": {"Cu–Cu": 2.31}, "bulk": {"Cu–Cu": 2.53}}}, "structure_at_3.07_guests_per_nm2": {"guest's_place_among_the_atoms_between_counted_from_0": 26, "repeat_in_the_plane_A": [[3.5757, 0.0, 0.0], [0.0, 9.1162, 0.0]], "lower_crystal": {"fills_the_heights_below_A": 2.93, "vectors_A": [[-3.5757, 0.0, 0.0], [0.0, -9.1162, 0.0], [1.7878, -1.7531, 0.3506]], "atoms_A": [["Cu", 2.685, 5.436, 5.91]]}, "atoms_between_A": [["Cu", 2.685, 1.228, 3.106], ["Cu", 0.897, 8.588, 3.462], ["Cu", 2.685, 6.834, 3.819], ["Cu", 0.897, 5.09, 4.161], ["Cu", 2.685, 3.34, 4.503], ["Cu", 0.898, 1.584, 4.852], ["Cu", 2.686, 8.94, 5.212], ["Cu", 0.898, 7.181, 5.58], ["Cu", 2.686, 5.426, 5.938], ["Cu", 0.898, 3.689, 6.265], ["Cu", 2.686, 1.951, 6.597], ["Cu", 0.898, 0.202, 6.949], ["Cu", 2.686, 7.538, 7.319], ["Cu", 0.898, 5.749, 7.701], ["Cu", 2.686, 4.006, 8.067], ["Cu", 0.898, 2.323, 8.377], ["Cu", 2.686, 0.593, 8.685], ["Cu", 0.898, 7.912, 9.007], ["Cu", 2.686, 6.064, 9.408], ["Cu", 0.899, 4.318, 9.918], ["Cu", 2.686, 2.69, 10.266], ["Cu", 0.898, 0.974, 10.413], ["Cu", 2.686, 8.218, 10.668], ["Cu", 0.898, 6.458, 11.018], ["Cu", 0.898, 8.527, 12.216], ["Cu", 2.686, 1.133, 12.216], ["Ag", 2.686, 4.822, 12.216], ["Cu", 0.898, 2.861, 12.217], ["Cu", 0.898, 6.458, 13.414], ["Cu", 2.686, 8.218, 13.765], ["Cu", 0.898, 0.973, 14.02], ["Cu", 2.686, 2.689, 14.167], ["Cu", 0.898, 4.318, 14.514], ["Cu", 2.686, 6.064, 15.025], ["Cu", 0.898, 7.912, 15.426], ["Cu", 2.686, 0.593, 15.747], ["Cu", 0.898, 2.324, 16.056], ["Cu", 2.686, 4.006, 16.365], ["Cu", 0.898, 5.75, 16.732], ["Cu", 2.686, 7.538, 17.114], ["Cu", 0.898, 0.202, 17.483], ["Cu", 2.686, 1.951, 17.835], ["Cu", 0.898, 3.689, 18.167], ["Cu", 2.685, 5.427, 18.495], ["Cu", 0.898, 7.181, 18.853], ["Cu", 2.686, 8.94, 19.221], ["Cu", 0.898, 1.585, 19.58], ["Cu", 2.685, 3.34, 19.929], ["Cu", 0.897, 5.09, 20.272], ["Cu", 2.685, 6.835, 20.614], ["Cu", 0.897, 8.589, 20.971], ["Cu", 2.685, 1.229, 21.327]], "upper_crystal": {"fills_the_heights_above_A": 21.502, "vectors_A": [[3.5757, 0.0, 0.0], [0.0, 9.1162, 0.0], [-1.7878, 1.7531, 0.3506]], "atoms_A": [["Cu", 0.897, 3.683, 18.171]]}}, "run_times": ["r²SCAN relaxation between two leads, in our DFT code (92 atoms): 11 s on one H200.", "r²SCAN relaxation of a bicrystal and its third vector, in our DFT code, 2 runs (204 atoms): 11 to 14 s each on one H100.", "r²SCAN relaxation between two leads, in our DFT code, 2 runs (92 to 276 atoms): 14 to 31 s each on one H100.", "r²SCAN transmission in our DFT code, 3 runs (138 to 414 atoms): 135 to 1,725 s each on one H100.", "PBEsol transmission in our DFT code, 3 runs (138 to 414 atoms): 113 to 1,188 s each on one H100.", "LAK transmission in our DFT code, 3 runs (138 to 414 atoms): 120 to 1,680 s each on one H100.", "r²SCAN relaxation of a bicrystal and its third vector, in our DFT code, 2 runs (68 atoms): 42 to 108 s each on 16 vCPUs (Intel Xeon 6975P-C)."]}